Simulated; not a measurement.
{"formula": "Fr2Rb3H5", "space_group": "C2/m", "property": "electric field gradients and quadrupole couplings", "method": {"name": "r²SCAN+rVV10", "program": "dft", "known_error": "In our tests on 74 crystals, 83 quadrupole couplings of various elements lay typically 10% from the measured ones, and within 25% four times in five, though small ones can be far off."}, "notes": ["The gradients are for atoms at rest. Vzz is the tensor's principal value of largest size. A coupling is the size of eQVzz/h, for the isotope's tabulated quadrupole moment Q (Stone, IAEA, INDC(NDS)-0833, 2021). A site's number counts its element's sites in the structure's order.", "We haven't compared a gradient at Fr with measurement, so the known error doesn't cover it.", "Our tests had no ²H.", "The values leave out spin–orbit coupling.", "The remaining notes are on the crystal's structure and ground state.", "Nearly all the compounds of Fr from which the hull is built are copies of like elements' compounds, so a missing competing phase is likelier than usual.", "The gap in r²SCAN+rVV10 is typically 20 to 30% too narrow, by our tests."], "caution": "Some of these results are doubtful; see the notes after them.", "values": {"sites": {"Fr": {"Vzz_1e21_V_per_m2": -3.02, "asymmetry": 0.88}, "Rb1": {"Vzz_1e21_V_per_m2": 1.02, "asymmetry": 0.81, "Vzz_axis": "at 50° to the line to its nearest atom, an H", "isotope": "87Rb", "quadrupole_coupling_size_MHz": 3.3, "highest_NQR_line_MHz": 1.82}, "Rb2": {"Vzz_1e21_V_per_m2": 4.91, "asymmetry": 0.38, "Vzz_axis": "along b", "isotope": "87Rb", "quadrupole_coupling_size_MHz": 15.9, "highest_NQR_line_MHz": 8.12}, "H1": {"Vzz_1e21_V_per_m2": 0.118, "asymmetry": 0.17, "isotope": "2H", "quadrupole_coupling_size_MHz": 0.0082, "highest_NQR_line_MHz": 0.0065}, "H2": {"Vzz_1e21_V_per_m2": -0.016, "asymmetry": 0.03, "isotope": "2H", "quadrupole_coupling_size_MHz": 0.0011, "highest_NQR_line_MHz": 0.0008}, "H3": {"Vzz_1e21_V_per_m2": 0.029, "asymmetry": 0.26, "isotope": "2H", "quadrupole_coupling_size_MHz": 0.002, "highest_NQR_line_MHz": 0.0016}}}, "structure": {"cell": {"a": 15.228, "b": 4.318, "c": 10.945, "beta": 125.67}, "sites": [["Fr", "4i", 0.1749, 0, 0.7701], ["Rb", "2a", 0, 0, 0], ["Rb", "4i", 0.3875, 0, 0.6236], ["H", "2d", 0, 0.5, 0.5], ["H", "4i", 0.1979, 0, 0.3105], ["H", "4i", 0.408, 0, 0.0858]], "relaxed_in": "r²SCAN+rVV10", "starting_structure": "a guess, made by putting other elements into another crystal's structure, with its cell estimated from like compounds, by learned potentials and a fit to DFT's volumes"}, "ground_state": {"method": "r²SCAN+rVV10", "program": "dft", "energy_above_hull_meV_per_atom": 21, "magnetic_order": "none"}, "notes_on_the_results": {"notes": ["Where the asymmetry is near 1, Vzz's sign and axis say little."]}, "run_times": {"this_property": ["r²SCAN+rVV10 single point with electric field gradients (10 atoms, 135 k-points): 12 s on 16 vCPUs (Intel Xeon)."]}}